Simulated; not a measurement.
{"formula": "PSe", "space_group": "C2/m", "property": "Bader charges", "method": {"name": "r²SCAN+rVV10, with Bader's analysis of the density", "program": "our DFT code", "known_error": "In our tests on over 100 crystals, our DFT code's and VASP's mean charges of an element differed by 0.01 e in the median, and by about 0.3 e at most, in perchlorates, where our DFT code's match a calculation with all the electrons."}, "notes": ["A Bader charge is not an oxidation state: in a salt it's usually smaller, and in an alloy it also counts how the atoms share the space.", "Our own script averages the atoms' charges, and gives any maximum of the density on a bond between two like atoms of a non-metal or metalloid to those atoms."], "caution": "The crystal's structure or ground state is in some doubt; see the notes after the results.", "structure": {"cell": {"a": 10.978, "b": 3.355, "c": 5.459, "beta": 94.65}, "sites": [["P", "4i", 0.0089, 0, 0.2049], ["Se", "4i", 0.3463, 0, 0.7641]], "relaxed_in": "r²SCAN+rVV10", "starting_structure": "a calculated one from the Alexandria database"}, "values": {"mean_charges_e": {"P": 0.26, "Se": -0.26}, "mean_basin_volumes_Å3": {"P": 20.5, "Se": 29.6}}, "ground_state": {"method": "r²SCAN+rVV10", "program": "our DFT code", "energy_above_hull_meV_per_atom": 54, "magnetic_order": "none"}, "notes_on_the_results": {"notes": ["The remaining notes are on the crystal's structure and ground state.", "The crystal lies 54 meV per atom above another structure of this formula, one from the Materials Project in space group P2_1/c.", "At its size, the gap in r²SCAN+rVV10 is typically 20 to 40% too narrow, by our tests, and can be under half the real one."]}, "run_times": {"this_property": ["Our DFT code, r²SCAN+rVV10 single point with Bader charges (4 atoms, 432 k-points): 9 s on 4 vCPUs (AMD EPYC)."]}}